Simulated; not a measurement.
{"formula": "InP", "crystal": "InP", "space_group": "F-43m", "property": "how much a point defect lowers the lattice thermal conductivity", "of": {"defect": "V on In's site", "site": "4a (0, 0, 0)", "charge": 0, "unpaired_electrons": 2, "guest's_distance_from_that_site_in_r²SCAN_Å": 0.01, "masses_amu": {"V": 50.9, "In": 114.8}, "1e20_per_cm3_as_percent_of_the_atoms": 0.26}, "series": ["Defects on In's site in InP, at a charge of 0, as scatterers of heat", "V on In's site in InP, at each charge, as a scatterer of heat", "V on In's site in different crystals, at a charge of 0, as a scatterer of heat"], "method": {"programs": "VASP 6.6.1 for the forces, phono3py 4.13 for three-phonon scattering and the Boltzmann equation, FourPhonon 1.3 for four-phonon scattering, and our own scripts for the sum over the three lowest branches, isotope scattering (by Tamura's formula), relaxations, force constants and T-matrix", "steps": ["The defect's spin and starting structure were taken from a separate search of ours in VASP, among several structures. By that search's energies in r²SCAN+rVV10, set against HSE06's band edges, this is its stable charge for Fermi levels from 0.07 to 1.42 eV above the valence-band top, in a gap of 1.42 eV.", "It was relaxed in r²SCAN in supercells of 64 and 216 sites, and from r²SCAN's structure in HSE06 and in PBEsol in 64, each at that method's own lattice constants, with its spin held. Since one k-point can distort a defect in the small supercell, r²SCAN relaxed it there with 4 symmetric ones, and the force that one alone then leaves was taken out of the other two methods' relaxations. Its distances and stretching constants are given for the large supercell in r²SCAN, and for the small one in the other two. ", "In each of those, force constants were calculated for the guest and its first neighbours, and for any far-moved or spin-bearing atoms and their neighbours, by moves of ±0.02 Å, with symmetry used for equivalent atoms. In r²SCAN's small supercell that was done for the nearest 17 atoms, out to about the second neighbours, and every method takes the outer ones' part from there. HSE06 and PBEsol take the change from the small supercell to the large one from r²SCAN. Further out, to about 12 Å, the change in the force constants comes from the defect's strain and the pure crystal's third-order constants.", "Each phonon's rate of scattering is the T-matrix's, which holds to all orders for one defect in an endless crystal (after Mingo and others, 2010). It's averaged over the defect's orientations, multiplied by the concentration, and added to the phonon's other rates. A rate that is given for a frequency is a weighted mean over the phonons within about 12% of it, each scaled to it as the fourth power (or within about 20% and as the square, for the pure crystal's). So near a sharp resonance it can be far from the rate at that very frequency. Mass and bonds interfere, so their separate parts don't add up to the whole. A resonance here is a frequency at which one scattering channel's phase shift rises through an odd multiple of π/2, where that channel scatters as strongly as it can. It may be sharp or very broad, and is counted only if the shift goes on by at least 0.1π before it falls back. The shifts are found with the crystal's spectrum smoothed over about 0.2% of its highest frequency, so a resonance that needs a sharper feature of that spectrum, such as a flat band's edge, isn't counted. In 200 tests on coarser grids of frequencies and wavevectors, 96% gave the same result within 3%. In the others the lowest resonance moved by up to 60%, or was found on only one grid.", "The pure crystal was relaxed in each method, at 0 K and with no thermal expansion. HSE06's was relaxed in r²SCAN with the hybrid's change in the forces and stress added, as found in a supercell of 64 atoms.", "Its harmonic force constants come from moving each atom by ±0.02 Å, in r²SCAN in a supercell of 216 atoms. HSE06's and PBEsol's are those, plus the method's own difference from r²SCAN in 64 atoms. Each supercell has one k-point, away from Γ, and a cutoff of 420 eV. The host's In has its d shell in the PAW core. The dipoles' long-range part has VASP's Born charges in PBEsol, and the electronic permittivity in r²SCAN from our DFT code. It's multiplied by 1.01 in HSE06 and 0.87 in PBEsol, as fitted to their distant force constants.", "Its third- and fourth-order constants were fitted to the forces in small, randomly shaken supercells, in r²SCAN and in PBEsol. HSE06 has no fit of its own. It takes r²SCAN's, with the third order multiplied by 1.04, the ratio of the two methods' cubic forces in one shaken supercell.", "The conductivity is the lattice's alone, with three-phonon, four-phonon and natural isotope scattering, and is a mean over directions unless one is named. Relaxation times were summed over a mesh of 29,791 wavevectors, except in the three lowest branches, which our own script summed over 6,000 distinct ones that crowd towards Γ. There the three- and four-phonon rates are interpolated, with the three-phonon ones near Γ calculated on meshes two and four times as fine. For longer waves than were calculated, both are taken to fall as the square of the frequency. What the full solution of the Boltzmann equation adds to the relaxation times' result was taken from a mesh of 9,261 wavevectors, and the tunnelling between branches was added."], "known_error": "This method missed our pass mark against measurements at 300 K. For 11 impurities that give few free carriers, r²SCAN's added thermal resistivity is typically off by a factor of 1.6, either way, where the mark was 1.5. The worst three are off by 2.5 to 3, and the conductivity itself typically by 22%. Of 21 pairs of their samples that differ clearly, 15 are in the right order. A twelfth impurity gave no result. The change in the force constants is cut off beyond the nearest atoms, in every method alike. Against r²SCAN's own forces for a frozen sound wave, on ten dopants, that put the bonds' part of the scattering off by about 10% in the middle of the acoustic band, and by a typical factor of 1.5 (2.7 at worst) at the lowest frequencies tested, either way. Against published calculations of 12 defects, r²SCAN's added resistivity is within 40% for nine. For three shallow dopants it's about two to four times smaller than theirs, which we haven't explained."}, "results": {"r²SCAN": {"mean_conductivity_at_300_K_W_per_m_K": {"pure": 63.4, "1e17 per cm³": 63.3, "1e18 per cm³": 62.6, "1e19 per cm³": 56.4, "1e20 per cm³": 34.2, "1e21 per cm³": 14.4}, "defects_per_cm3_that_lower_it_by": {"a tenth": 8.9e+18, "half": 1.3e+20}, "with_1e20_defects_per_cm3": {"fall_at_300_K_percent": 46, "added_thermal_resistivity_at_300_K_m_K_per_kW": 13, "conductivity_at_300_K_with_part_of_the_scattering_W_per_m_K": {"the change of mass alone": 40.5, "the change of the bonds alone": 44.4}, "other_conductivities_W_per_m_K": {"at 200 K": {"pure": 114, "with_defects": 48.7}, "at 400 K": {"pure": 41.8, "with_defects": 26.3}, "at 600 K": {"pure": 23.1, "with_defects": 17.3}, "with boundaries that limit free paths to 20 nm, at 300 K": {"pure": 5.05, "with_defects": 3.99}, "with boundaries that limit free paths to 100 nm, at 300 K": {"pure": 14.2, "with_defects": 9.24}, "with boundaries that limit free paths to 1000 nm, at 300 K": {"pure": 36.9, "with_defects": 20.3}}, "below_which_half_of_the_heat_is_carried_by_relaxation_times_at_300_K": {"frequency_THz": {"pure": 1.5}, "free_path_nm": {"pure": 620}}, "mean_scattering_rates_of_phonons_at_300_K_per_ns": {"0.5 THz": {"by_the_defects": 0.029, "by_their_mass_alone": 0.015, "by_their_bonds_alone": 0.013, "in_the_pure_crystal": 1.2}, "1 THz": {"by_the_defects": 0.7, "by_their_mass_alone": 0.3, "by_their_bonds_alone": 0.34, "in_the_pure_crystal": 5.0}, "1.5 THz": {"by_the_defects": 5.5, "by_their_mass_alone": 2.3, "by_their_bonds_alone": 3.1, "in_the_pure_crystal": 5.9}, "2 THz": {"by_the_defects": 24, "by_their_mass_alone": 13, "by_their_bonds_alone": 20, "in_the_pure_crystal": 20}}}, "lowest_resonance": {"frequency_THz": 2.9}, "the_guest's_neighbours": [{"to": "4 P", "distance_Å": 2.41, "stretching_constant_eV_per_Å2": 6.1}], "In's_neighbours_in_the_pure_crystal": [{"to": "4 P", "distance_Å": 2.58, "stretching_constant_eV_per_Å2": 5.6}], "principal_stiffnesses_against_moving_that_atom_alone_eV_per_Å2": {"V": [11.3, 11.3, 11.3], "In in the pure crystal": [9.1, 9.1, 9.1]}}, "HSE06": {"mean_conductivity_at_300_K_W_per_m_K": {"pure": 70.2, "1e17 per cm³": 70.1, "1e18 per cm³": 69.2, "1e19 per cm³": 62.2, "1e20 per cm³": 37.2, "1e21 per cm³": 15.2}, "defects_per_cm3_that_lower_it_by": {"a tenth": 8.5e+18, "half": 1.2e+20}, "with_1e20_defects_per_cm3": {"fall_at_300_K_percent": 47, "added_thermal_resistivity_at_300_K_m_K_per_kW": 13, "conductivity_at_300_K_with_part_of_the_scattering_W_per_m_K": {"the change of mass alone": 44.5, "the change of the bonds alone": 50.2}, "other_conductivities_W_per_m_K": {"at 200 K": {"pure": 124, "with_defects": 52.5}, "at 400 K": {"pure": 46.4, "with_defects": 28.7}, "at 600 K": {"pure": 26.5, "with_defects": 19.4}, "with boundaries that limit free paths to 20 nm, at 300 K": {"pure": 5.17, "with_defects": 4.12}, "with boundaries that limit free paths to 100 nm, at 300 K": {"pure": 14.8, "with_defects": 9.73}, "with boundaries that limit free paths to 1000 nm, at 300 K": {"pure": 39.8, "with_defects": 21.7}}, "below_which_half_of_the_heat_is_carried_by_relaxation_times_at_300_K": {"frequency_THz": {"pure": 1.6}, "free_path_nm": {"pure": 690}}, "mean_scattering_rates_of_phonons_at_300_K_per_ns": {"0.5 THz": {"by_the_defects": 0.028, "by_their_mass_alone": 0.014, "by_their_bonds_alone": 0.014, "in_the_pure_crystal": 1.1}, "1 THz": {"by_the_defects": 0.62, "by_their_mass_alone": 0.26, "by_their_bonds_alone": 0.32, "in_the_pure_crystal": 4.9}, "1.5 THz": {"by_the_defects": 4.3, "by_their_mass_alone": 1.8, "by_their_bonds_alone": 2.2, "in_the_pure_crystal": 4.6}, "2 THz": {"by_the_defects": 19, "by_their_mass_alone": 10, "by_their_bonds_alone": 12, "in_the_pure_crystal": 17}}}, "lowest_resonance": {"frequency_THz": 3.0}, "the_guest's_neighbours": [{"to": "4 P", "distance_Å": 2.43, "stretching_constant_eV_per_Å2": 6.0}], "In's_neighbours_in_the_pure_crystal": [{"to": "4 P", "distance_Å": 2.56, "stretching_constant_eV_per_Å2": 5.8}], "principal_stiffnesses_against_moving_that_atom_alone_eV_per_Å2": {"V": [11.1, 11.1, 11.1], "In in the pure crystal": [9.4, 9.4, 9.4]}}, "PBEsol": {"mean_conductivity_at_300_K_W_per_m_K": {"pure": 52.4, "1e17 per cm³": 52.4, "1e18 per cm³": 51.7, "1e19 per cm³": 46.4, "1e20 per cm³": 28.3, "1e21 per cm³": 12.6}, "defects_per_cm3_that_lower_it_by": {"a tenth": 8.4e+18, "half": 1.3e+20}, "with_1e20_defects_per_cm3": {"fall_at_300_K_percent": 46, "added_thermal_resistivity_at_300_K_m_K_per_kW": 16, "conductivity_at_300_K_with_part_of_the_scattering_W_per_m_K": {"the change of mass alone": 35.1, "the change of the bonds alone": 34.5}, "other_conductivities_W_per_m_K": {"at 200 K": {"pure": 97.6, "with_defects": 41.0}, "at 400 K": {"pure": 34.2, "with_defects": 21.6}, "at 600 K": {"pure": 18.5, "with_defects": 13.9}, "with boundaries that limit free paths to 20 nm, at 300 K": {"pure": 4.65, "with_defects": 3.63}, "with boundaries that limit free paths to 100 nm, at 300 K": {"pure": 12.4, "with_defects": 7.93}, "with boundaries that limit free paths to 1000 nm, at 300 K": {"pure": 30.6, "with_defects": 16.6}}, "below_which_half_of_the_heat_is_carried_by_relaxation_times_at_300_K": {"frequency_THz": {"pure": 1.4}, "free_path_nm": {"pure": 630}}, "mean_scattering_rates_of_phonons_at_300_K_per_ns": {"0.5 THz": {"by_the_defects": 0.041, "by_their_mass_alone": 0.018, "by_their_bonds_alone": 0.021, "in_the_pure_crystal": 1.5}, "1 THz": {"by_the_defects": 1.2, "by_their_mass_alone": 0.36, "by_their_bonds_alone": 0.68, "in_the_pure_crystal": 4.5}, "1.5 THz": {"by_the_defects": 12, "by_their_mass_alone": 3.2, "by_their_bonds_alone": 8.7, "in_the_pure_crystal": 9.6}, "2 THz": {"by_the_defects": 41, "by_their_mass_alone": 22, "by_their_bonds_alone": 37, "in_the_pure_crystal": 27}}}, "lowest_resonance": {"frequency_THz": 2.8}, "the_guest's_neighbours": [{"to": "4 P", "distance_Å": 2.37, "stretching_constant_eV_per_Å2": 6.4}], "In's_neighbours_in_the_pure_crystal": [{"to": "4 P", "distance_Å": 2.57, "stretching_constant_eV_per_Å2": 5.6}], "principal_stiffnesses_against_moving_that_atom_alone_eV_per_Å2": {"V": [11.8, 11.8, 11.8], "In in the pure crystal": [8.9, 8.9, 8.9]}}}, "agreement": "At 300 K, 1e20 of these defects per cm³ lower the mean conductivity by 46% in r²SCAN, 47% in HSE06 and 46% in PBEsol. So the methods roughly agree on the added resistivity, whose largest value is 1.29 times the smallest. Beside that of the In that it replaces, the guest's mean stiffness is 24% higher in r²SCAN, 19% higher in HSE06 and 33% higher in PBEsol. In every method the changes of mass and of the bonds scatter about equally. The lowest resonance is at 2.9 THz in r²SCAN, 3.0 THz in HSE06 and 2.8 THz in PBEsol.", "structure": {"host": {"cell_in_Å": {"r²SCAN": {"a": 5.947}, "HSE06": {"a": 5.922}, "PBEsol": {"a": 5.932}}, "sites_in_r²SCAN": [["In", "4a", 0.0, 0.0, 0.0], ["P", "4c", 0.25, 0.25, 0.25]], "starting_structure": "a measured one from the Crystallography Open Database"}, "the_guest's_place_in_r²SCAN_as_fractions_of_the_cell": [0.001, 0.001, 0.999], "nearby_atoms_in_r²SCAN_in_Å_from_the_guest_with_x_along_a_and_y_in_the_plane_of_a_and_b": [["V", 0.0, 0.0, 0.0], ["P", 1.39, 1.39, 1.4], ["P", -1.39, -1.39, 1.39], ["P", -1.4, 1.39, -1.39], ["P", 1.39, -1.4, -1.39], ["In", 2.94, 2.94, 0.01], ["In", -0.01, 2.94, -2.94], ["In", 2.94, -0.01, -2.94], ["In", -2.95, 0.0, -2.94], ["In", 2.94, 0.0, 2.95], ["In", 2.94, -2.95, 0.0], ["In", 0.0, -2.95, -2.94], ["In", -2.95, 2.94, 0.0], ["In", 0.0, 2.94, 2.95], ["In", -2.95, -2.95, 0.01], ["In", -0.01, -2.95, 2.95], ["In", -2.95, -0.01, 2.95]]}, "notes": {"on all the methods": ["These values are for this defect alone, spread at random, with no clusters or precipitates. The higher concentrations may be far more than the crystal can dissolve.", "Scattering by the defect's spin, or by its hopping between equivalent distortions, is left out.", "Spin–orbit coupling is left out.", "In r²SCAN, the added resistivity at 1e20 per cm³ changes by 1.5% without the finest mesh of wavevectors, by relaxation times, and by 0.24% if the second neighbours' own force constants come from the strain alone.", "The pure crystal's own force constants and scattering rates were calculated once beforehand, in 161 core-hours, which the runs below leave out."]}, "run_times": ["r²SCAN relaxation in VASP, 4 runs (64 to 216 atoms): 882 to 1,882 s each on 32 vCPUs (AMD EPYC).", "r²SCAN relaxation in VASP (64 atoms): 136 s on 16 vCPUs (AMD EPYC).", "r²SCAN force constants in VASP (64 atoms): 1,126 s on 16 vCPUs (Intel Xeon).", "the change in the force constants, and the supercell's stability, 4 runs: 1 to 3 s each on 4 vCPUs (AMD EPYC, Intel Xeon).", "r²SCAN force constants in VASP, 2 runs (216 atoms): 3,127 to 4,125 s each on 32 vCPUs (AMD EPYC).", "the T-matrix, and the Boltzmann equation in phono3py, 3 runs: 296 to 472 s each on 16 vCPUs (AMD EPYC, Intel Xeon).", "the scattering's phase shifts, for any resonances, 3 runs: 61 to 85 s each on 16 vCPUs (AMD EPYC, Intel Xeon).", "HSE06 relaxation in VASP (64 atoms): 800 s on 32 vCPUs (Intel Xeon).", "HSE06 single point, with the orbitals' phases, in VASP (64 atoms): 276 s on 32 vCPUs (Intel Xeon).", "HSE06 force constants in VASP (64 atoms): 1,950 s on 32 vCPUs (AMD EPYC).", "PBEsol relaxation in VASP, 2 runs (64 atoms): 526 to 569 s each on 16 vCPUs (AMD EPYC).", "PBEsol force constants in VASP (64 atoms): 348 s on 16 vCPUs (AMD EPYC)."]}